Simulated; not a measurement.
{"formula": "Ca7NbSi4O17F", "space_group": "Pc", "property": "surface energy and band edges", "of": {"face": "(1 1 -1)", "terminations": ["half a plane of O, with O at 0.39 Å, SiO (out of SiO2) at 0.54 Å, Ca at 0.77 Å, CaOF (out of CaOF2) at 1.06 Å and Ca at 1.21 Å beneath it as cut", "F (out of CaOF2), with O (out of SiO2) at 0.43 Å, Ca at 0.83 Å, half a plane of O at 0.95 Å and Ca at 1.21 Å beneath it as cut"]}, "method": {"name": "r²SCAN on a slab", "program": "dft"}, "notes": ["The cut isn't flat, but goes round some atoms.", "The cut breaks 11.8 Ca–O (2.27 to 2.95 Å), 2.2 Ca–F (2.38 to 2.42 Å), 1.5 Si–O (1.65 to 1.66 Å) and 0.7 Nb–O (2.13 Å) bonds per nm², for the two new faces together.", "The slab's two sides differ, so its energy and stress are their means, and any pair of numbers is in the order of the terminations.", "The slab is bare and stoichiometric. A learned potential (PET-OMat) chose its cut.", "The remaining notes are on the crystal's structure and ground state.", "In a wide-gap oxide of Ti, V, Nb, Ta, Mo or W, the gap in r²SCAN is typically 0 to 15% below the measured edge of absorption, by our tests."], "caution": "Some of these results are doubtful; see the notes after them.", "values": {"mean_surface_energy_J_per_m2": null, "ionisation_energy_eV": null, "electron_affinity_eV": null}, "structure": {"cell": {"a": 7.382, "b": 10.436, "c": 10.824, "beta": 109.7}, "sites": [["Ca", "2a", 0, 0.1197, 0], ["Ca", "2a", 0.1358, 0.3345, 0.7345], ["Ca", "2a", 0.2054, 0.1479, 0.3773], ["Ca", "2a", 0.3299, 0.3643, 0.152], ["Ca", "2a", 0.5132, 0.1294, 0.9783], ["Ca", "2a", 0.647, 0.3466, 0.7478], ["Ca", "2a", 0.7135, 0.1677, 0.3908], ["Nb", "2a", 0.8258, 0.3603, 0.1271], ["Si", "2a", 0.0321, 0.4321, 0.4495], ["Si", "2a", 0.3347, 0.0535, 0.6924], ["Si", "2a", 0.4492, 0.4458, 0.4323], ["Si", "2a", 0.8959, 0.0581, 0.7018], ["O", "2a", 0.0158, 0.2805, 0.4687], ["O", "2a", 0.0565, 0.2629, 0.1862], ["O", "2a", 0.1131, 0.0306, 0.6942], ["O", "2a", 0.2602, 0.4733, 0.4776], ["O", "2a", 0.3155, 0.002, 0.5481], ["O", "2a", 0.3912, 0.2021, 0.727], ["O", "2a", 0.4181, 0.4694, 0.8011], ["O", "2a", 0.4561, 0.0348, 0.3138], ["O", "2a", 0.4541, 0.2974, 0.3941], ["O", "2a", 0.6244, 0.4877, 0.5627], ["O", "2a", 0.6418, 0.271, 0.1788], ["O", "2a", 0.7518, 0.2797, 0.9635], ["O", "2a", 0.7622, 0.0058, 0.5608], ["O", "2a", 0.8745, 0.2091, 0.7253], ["O", "2a", 0.9067, 0.4871, 0.3052], ["O", "2a", 0.9031, 0.0236, 0.3302], ["O", "2a", 1.0053, 0.4953, 0.0756], ["F", "2a", 0.233, 0.2528, 0.9564]], "relaxed_in": "r²SCAN", "starting_structure": "a measured one from the Crystallography Open Database", "slab": {"atoms": 180, "thickness_A": 17.3, "surface_cell": {"a": 10.85, "b": 12.78, "gamma": 78.5}}}, "ground_state": {"method": "r²SCAN", "program": "dft", "energy_above_hull_meV_per_atom": 0, "magnetic_order": "none"}, "notes_on_the_results": {"notes": ["As cut, the slab has an electric field inside, from a polar cut or from charge that passes between its sides, and it wasn't relaxed. Another termination of this face needn't have one. Such a field tilts a slab's levels, and makes its energy depend on its thickness. So its figures are unreliable, and none is given as a value."], "on_the_method": {"known_error": "None applies, since it gives no value."}}, "run_times": {"this_property": ["The learned potential PET-OMat, first guess at the structure, which DFT may not use (60 atoms): 22 s on 4 vCPUs (Intel Xeon).", "The learned potential PET-OMat, screening and relaxations of candidate slabs, 6 runs: from 10 s (at most 128 atoms) to 24 min (at most 200 atoms, 6 faces) on 16 vCPUs, summing to 65 min.", "r²SCAN single point, 23 runs: from 18 s (60 atoms, 14 k-points) to 18 min (180 atoms, 32 k-points, cell with vacuum) on 16 vCPUs (AMD EPYC), summing to 79 min.", "r²SCAN single point, 2 runs (300 atoms, 18 k-points, cell with vacuum): 14 to 16 min each on 32 vCPUs.", "r²SCAN relaxation in a fixed cell, 4 runs (cell with vacuum): from 44 s (60 atoms, 6 k-points, 9 steps) to 2.5 min (180 atoms, 4 k-points, 6 steps) on 16 vCPUs (AMD EPYC), summing to 6.5 min.", "r²SCAN single point with band energies, 3 runs: from 16 s (60 atoms, 12 k-points, bands at 1 k-point) to 6.2 min (180 atoms, 4 k-points, bands at 14 k-points, cell with vacuum) on 16 vCPUs (AMD EPYC), summing to 9.4 min.", "r²SCAN single point with band energies (60 atoms, 6 k-points, bands at 1 k-point): 34 s on 4 vCPUs (AMD EPYC).", "HSE06 single point with band energies (60 atoms, 6 k-points, bands at 3 k-points): 79 s on 16 vCPUs (AMD EPYC).", "HSE06 single point, 2 runs (cell with vacuum): 91 s (60 atoms, 4 k-points) and 2.6 min (120 atoms, 2 k-points) on 16 vCPUs (AMD EPYC).", "Together these used 60 vCPU-hours.", "These runs were for 7 cuts of its faces together."]}}